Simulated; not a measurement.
{"formula": "CsGeAt3", "space_group": "R3m", "property": "relaxed structure and formation energy", "method": {"name": "r²SCAN+rVV10", "program": "our DFT code", "known_error": "On compounds with a large volume per atom in our tests, it missed measured formation enthalpies by 0.06 eV per atom and volumes by 1.7% on average."}, "notes": ["A learned potential took the relaxation's first steps, and DFT finished it. No distortion of lower symmetry was looked for, except any that an order of spins or orbitals brings, so the crystal may be unstable against one.", "The values with spin–orbit coupling rest on a further run, with no atom moved. All the others leave it out. In our tests on six compounds, our DFT code and VASP differed by 0.01 eV per atom on average in the coupling's effect on the formation energy.", "The hull is built from a list of measured and predicted phases of these elements, in the same method. Most of those were relaxed by a learned potential and then loosely by DFT, which in a few left the potential's cell as it was.", "Nearly all the compounds of At from which the hull is built are copies of like elements' compounds, so a missing competing phase is likelier than usual.", "Spin–orbit coupling, left out unless a result names it, is strong in At. In our r²SCAN tests it raised four astatides' formation energies by 0.2 eV per At atom, lowered KAtF₄'s by as much, and narrowed the astatides' gaps by up to 0.9 eV.", "Astatine has no stable isotope, so this crystal is radioactive.", "Its two gaps alone don't show whether spin–orbit coupling has inverted the bands.", "With spin–orbit coupling a gap in r²SCAN+rVV10 is usually too narrow, unless the bands are inverted, so it needn't be nearer the real one than the gap without."], "caution": "Some of these results are doubtful; see the notes after them.", "values": {"formation_energy_eV_per_atom": -0.754, "energy_above_hull_meV_per_atom": 0, "band_gap_eV": 0.65, "gap_is_direct": false, "least_direct_gap_eV": 0.67, "density_g_per_cm3": 6.14, "volume_Å3_per_atom": 45.21, "magnetic_order": "none", "formation_energy_with_spin_orbit_eV_per_atom": -0.659, "band_gap_with_spin_orbit_eV": 0.2, "least_direct_gap_with_spin_orbit_eV": 0.23, "dimensions_of_bonding": 3, "is_polar": true, "nearest_neighbours_Å": {"Ge–At": 2.84, "Cs–At": 4.26}, "neighbours": {"Cs": "12 At (6 at 4.26 and 6 at 4.36 Å) [CsAt₁₂ cuboctahedron]", "Ge": "6 At (3 at 2.84 and 3 at 3.29 Å)", "At": "2 Ge at 2.84 and 3.29 Å (167° apart) and 4 Cs (2 at 4.26 and 2 at 4.36 Å)"}, "lowest_mixture_of_other_formulas": [{"formula": "GeAt2", "space_group": "P-3m1", "share_of_atoms": 0.6, "formation_energy_eV_per_atom": -0.168, "structure_is_by_analogy": true}, {"formula": "CsAt", "space_group": "Pm-3m", "share_of_atoms": 0.4, "formation_energy_eV_per_atom": -1.614, "structure_is_by_analogy": true}], "energy_above_that_mixture_meV_per_atom": -7}, "structure": {"cell": {"a": 8.511, "c": 10.81}, "sites": [["Cs", "3a", 0, 0, 0], ["Ge", "3a", 0, 0, 0.4604], ["At", "9b", 0.1681, 0.8319, 0.3322]], "relaxed_in": "r²SCAN+rVV10", "before_relaxation": {"source": "a guess, made by putting other elements into another crystal's structure, with its cell estimated from like compounds, by learned potentials and a fit to DFT's volumes", "space_group": "R3m", "cell": {"a": 8.903, "c": 11.351}, "sites": [["Cs", "3a", 0, 0, 0], ["Ge", "3a", 0, 0, 0.4502], ["At", "9b", 0.1608, 0.8392, 0.3315]]}}, "notes_on_the_results": {"notes": ["With a gap as narrow as this crystal's, r²SCAN+rVV10 can put the wrong valley lowest, as it does in Ge.", "The formation energy is relative to bcc Cs, diamond Ge and solid At₂ (a calculated form, as the solid has never been made).", "Another structure of this formula, one built by analogy with a form of RbGeI₃, in space group P2_12_12_1, lies 6 meV per atom above the crystal.", "The relaxed crystal is itself among the listed phases, one built by analogy with a form of CsGeI₃.", "No moments survive from a start with parallel spins.", "The band gap is indirect, from the zone-boundary point k = (0, 0, 1.5) to a point near k = (0.03, 0.93, 0.5). At their nearest, the two edges' k-points lie 0.05 Å⁻¹ apart. The least direct gap lies at a point near k = (0.02, 0.01, 1.5). Here k is in the reciprocal axes of the conventional cell.", "At its size, the gap in r²SCAN+rVV10 is typically 20 to 40% too narrow, by our tests, and can be under half the real one."]}, "run_times": {"relaxation_and_ground_state": ["The learned potential PET-MAD, first guess at the structure, which DFT may not use (5 atoms): 11 s on 4 vCPUs (AMD EPYC).", "Our DFT code, r²SCAN+rVV10 single point, 2 runs (5 atoms): 14 s (54 k-points) and 44 s (50 k-points, spin-polarised) on 4 vCPUs (Intel Xeon).", "Our DFT code, r²SCAN+rVV10 relaxation, 2 runs (5 atoms): 3.1 min (108 k-points, 11 steps) and 6.2 min (50 k-points, 30 steps) on 4 vCPUs (Intel Xeon).", "Our DFT code, r²SCAN+rVV10 relaxation (5 atoms, 196 k-points, 16 steps): 1.7 min on 16 vCPUs (Intel Xeon).", "Our DFT code, r²SCAN+rVV10 single point with band energies, 5 runs (5 atoms, 108 k-points): from 27 s (bands at 17 k-points) to 50 s (bands at 69 k-points) on 4 vCPUs (Intel Xeon), summing to 3.0 min.", "Our DFT code, r²SCAN+rVV10+SOC single point with band energies (5 atoms, 54 k-points, bands at 10 k-points): 79 s on 4 vCPUs (Intel Xeon).", "Our DFT code, r²SCAN+rVV10+SOC single point with band energies (5 atoms, 54 k-points, with a search for the band edges over many further k-points): 3.2 min on 16 vCPUs (Intel Xeon).", "Together these used 2.3 vCPU-hours."]}}